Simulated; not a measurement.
{"formula": "Ba8IrCu2", "space_group": "C2/m", "property": "Mössbauer parameters", "of": {"nucleus": "193Ir"}, "method": {"name": "r²SCAN+rVV10", "program": "our DFT code", "known_error": "In our tests its isomer shifts missed 7 measured ones by 0.12 mm/s on average, of a range of 2.5, but none was in an alloy."}, "notes": ["The parameters are for atoms at rest. They are calculated with harder PAW data than usual. Velocities are for the γ ray of 73 keV. The splitting has the sign of eQVzz, for the ground level's tabulated quadrupole moment Q of +751 mb (Stone, IAEA, INDC(NDS)-0833, 2021).", "The hyperfine field rests on the calculated magnetic order, leaves out its orbital and dipolar parts, which can be as large, and isn't given as a value. It has hardly been tested at this nucleus, and may be several times off.", "The isomer shift is against Ir metal, from the density at the nucleus by a straight line that is fitted to the measured shifts of 7 sites. So few sites make the known error itself unsure, and five of them are complex ions, which we calculated in salts of our own choice. We have compared this nucleus's splitting with measurement in only one oxide, where they agreed.", "Spin–orbit coupling is left out, which can move the gradients at and beside Ir. In our tests it moved some heavy elements' by next to nothing, and Bi's in Bi₂Se₃ by over half.", "The gradients are those of the magnetic state, whose order, uneven filling of the orbitals or slight distortion can give a site a gradient or an asymmetry that the structure's symmetry forbids.", "In our repeats, our DFT code's and VASP's largest splittings of this nucleus differed by over a quarter in 8 of 34 crystals.", "The remaining notes are on the crystal's structure and ground state.", "r²SCAN+rVV10 can give a metal moments that are too large, or that the real one lacks, and can choose the wrong order."], "caution": "The crystal's structure or ground state is in some doubt; see the notes after the results.", "structure": {"cell": {"a": 14.819, "b": 8.532, "c": 8.451, "beta": 88.89}, "sites": [["Ba", "4i", 0.1946, 0, 0.1084], ["Ba", "4i", 0.2848, 0, 0.5902], ["Ba", "8j", 0.0356, 0.2434, 0.7532], ["Ir", "2a", 0, 0, 0], ["Cu", "4i", 0.0794, 0, 0.461]], "relaxed_in": "r²SCAN+rVV10", "starting_structure": "a calculated one from the Alexandria database"}, "values": {"sites": {"Ir": {"isomer_shift_mm_per_s": 3.35, "contact_hyperfine_field_T": null}}}, "ground_state": {"method": "r²SCAN+rVV10", "program": "our DFT code", "energy_above_hull_meV_per_atom": 70, "magnetic_order": "ferromagnetic", "kind_of_order_is_decided_in_this_method": false}, "notes_on_the_results": {"notes": ["At Ir the calculation gives a contact hyperfine field of +41.5 T, counted as positive along the crystal's net spin moment.", "By Löwdin's projections, Ir's d orbitals hold 8.29 electrons, and dxy + dx²−y² − (dxz + dyz)/2 − dz² is +0.01, with z along the axis of Vzz. These counts move charge from anions to cations, so they compare only between sites with like neighbours, and to about 0.03 electron. A positive imbalance makes Vzz more positive, but uneven p orbitals, which aren't counted, often outweigh it.", "The remaining notes are on the crystal's structure and ground state.", "The magnetic order is undecided, since the lowest states are too close to rank with confidence."]}, "run_times": {"this_property": ["Our DFT code, r²SCAN+rVV10 single point with electric field gradients, 2 runs (11 atoms, spin-polarised, 800 eV cutoff): 8.4 min (180 k-points) and 14 min (432 k-points) on 16 vCPUs (AMD EPYC).", "Our DFT code, r²SCAN+rVV10 single point (11 atoms, 180 k-points, spin-polarised): 2.1 min on 16 vCPUs (AMD EPYC).", "Together these used 6.7 vCPU-hours."]}}